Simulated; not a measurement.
{"material": "amorphous SiO₂/largely crystalline HfO₂ with an oxide layer of 75% Nb and 25% Ga", "family": "dipole layers between amorphous silica and largely crystalline hafnia", "design": {"dopant": "Ga", "codopant": "Nb", "share": 75}, "added_cations_1e14_per_cm2": {"Ga": 1.81, "Nb": 5.44}, "method": "Learned potentials made this structure. NEP89 quenched the two films, and PET-MAD relaxed them, and then, with every mass set to 25 u, melted the middle of the stack at 5000 K, held it at 3200 K for 4.5 ps, cooled it to 1400 K in 9 ps and then to 100 K, and relaxed it. r²SCAN at 500 eV (PAW, Γ point, dipole correction) then relaxed it for up to 12 steps, towards 0.12 eV/Å. Atoms tagged 0 stayed where the potentials put them, and those tagged 2 moved as one body. The undoped stacks' and crystalline oxides' values were calculated beforehand in the DFT code, with the same PAW files. A threshold shift is the vacuum step of a blank, which is the same stack with a layer of HfO₂, less this stack's.", "check_against_measurements": "This method missed its check: for six elements, differences between mean shifts were 0.32 V off, where 0.25 was allowed and predicting no change gives 0.44. That supports a large change's direction, and not its size. The other quantities are unchecked. No measured shift was compared for Ga. No measured shift was compared for Nb.", "limits": "There is no silicon channel, gate metal or fixed charge, and the layer was put at the interface by hand. The potentials have no explicit long-range electrostatics. PET-MAD's energies favour large dipoles more than r²SCAN's do, so it probably exaggerates differences between layers. The slab's free faces can set its gap. The melt's height is fixed by an assumed volume for each oxide, which the added thickness mostly repeats.", "note": "This is one small glass. Its step scatters from glass to glass by 0.6 to 1.2 V, depending on the layer, so only the mean of many is a prediction. A state's shares are as the DFT code divides it among the atoms, and another division would give other shares.", "zero_of_the_shifts": "The blank only adds HfO₂ to HfO₂, which should shift nothing, yet its vacuum step lies 0.26 ± 0.05 V from that of the stack with no layer, for an unknown cause. So the zero of these shifts is unsure by about that much, and those from the blank were mostly more negative than the measured ones. This layer's mean shift is negative from the blank and positive from the stack with no layer, so the calculation doesn't show which way it moves a threshold.", "threshold_shift_of_all_cells_V": {"mean": -0.053, "standard_error": 0.064, "cells": 125, "mean_from_the_stack_with_no_layer": 0.201}, "r2SCAN": {"vacuum_step_hafnia_less_silica_eV": -1.566, "slab_gap_eV": 3.025, "highest_filled_state_shares": {"Si": 0.01, "O": 0.95, "Hf": 0.04, "Nb": 0.0, "Ga": 0.0}, "lowest_empty_state_shares": {"Si": 0.01, "O": 0.35, "Hf": 0.02, "Nb": 0.62, "Ga": 0.0}, "threshold_shift_V": -0.275, "largest_force_left_eV_per_angstrom": 0.108, "dopants": {"Ga": {"effective_coordination_number": 3.92, "oxygen_bond_angstrom": 1.825, "share_of_its_oxygens_on_Si": 0.38, "share_of_its_oxygens_on_Hf": 0.12}, "Nb": {"effective_coordination_number": 4.97, "oxygen_bond_angstrom": 1.942, "share_of_its_oxygens_on_Si": 0.28, "share_of_its_oxygens_on_Hf": 0.4}}, "Si_O_Si_bridges": 43, "oxygens_on_one_Si": 10, "O_O_bonds": 0}, "structure_from_the_learned_potentials": {"cell_angstrom": [10.5, 10.5, 30.0], "elements": "Si O O O O Si Si O O O Si O Si O O Si Si O Si Si O O O O O O O Si O O Si O O O O O O O Si O Si Si O O Si O Si O O O O Si O O O O Si O O O Si O O Si O O Si O O Si Si Si O O O O Hf O O Hf Hf O O O O O Hf O O O O O Hf O O O Hf O O O O O O Hf O O Hf Hf Hf O O O O O Hf O O Hf Hf Hf O O Hf O O Hf O O O O Hf Hf O O Hf O Hf O Hf Hf O Hf Hf O Nb O O Nb O O O O Ga Nb O O O Nb O Nb O O O O Ga O O O Nb O", "tags": "11111010010010001101010101001101001111001001101010010010000111100101101111211121121112111212112221221111212212122111111222222121212211222212222211111111111111111111111111", "positions_angstrom": [[10.235, 4.42, 13.763], [7.196, 9.49, 12.144], [2.069, 8.465, 11.63], [8.404, 8.122, 10.387], [7.798, 5.004, 15.776], [1.683, 9.349, 6.171], [9.179, 6.831, 9.841], [3.358, 4.165, 8.767], [4.925, 0.256, 5.929], [8.548, 9.207, 14.79], [9.61, 0.079, 6.355], [5.833, 0.377, 8.395], [4.247, 1.792, 11.609], [0.012, 7.313, 9.047], [5.95, 8.423, 5.599], [5.747, 9.278, 8.665], [8.665, 2.057, 10.239], [3.577, 1.629, 13.143], [7.364, 8.308, 6.443], [7.707, 3.176, 12.924], [2.105, 6.207, 8.014], [0.675, 4.369, 12.457], [8.967, 1.576, 6.177], [0.675, 4.352, 15.068], [4.511, 8.769, 7.72], [5.624, 8.806, 10.145], [7.072, 8.589, 8.027], [4.584, 9.181, 6.126], [8.714, 0.444, 10.52], [0.624, 8.442, 14.886], [1.116, 0.447, 8.476], [6.73, 2.334, 13.922], [8.209, 4.13, 6.868], [3.106, 8.949, 5.448], [7.196, 4.719, 13.085], [7.738, 7.909, 16.658], [7.663, 2.645, 11.392], [1.322, 0.46, 12.515], [8.014, 2.541, 7.1], [8.266, 6.064, 8.768], [7.154, 8.421, 15.198], [0.682, 6.831, 7.643], [0.907, 7.991, 6.564], [10.052, 9.232, 11.897], [5.648, 9.406, 11.636], [1.533, 2.036, 8.461], [8.593, 9.482, 11.26], [8.243, 2.182, 8.671], [1.388, 4.854, 10.078], [2.145, 10.183, 7.483], [6.48, 2.259, 6.692], [1.048, 9.752, 11.508], [10.131, 0.107, 7.913], [10.202, 5.732, 6.987], [9.212, 3.151, 13.571], [7.892, 6.78, 6.274], [8.597, 5.654, 7.218], [3.987, 2.076, 7.501], [8.492, 9.428, 6.036], [9.551, 5.67, 10.914], [0.12, 4.437, 10.936], [3.431, 6.52, 10.386], [9.997, 3.005, 10.445], [5.31, 1.259, 7.133], [0.48, 10.253, 5.477], [3.49, 1.984, 10.195], [3.064, 2.584, 8.699], [1.181, 10.327, 9.978], [4.615, 8.325, 12.286], [2.675, 5.5, 9.334], [3.321, 7.45, 11.761], [7.774, 5.678, 14.277], [1.996, 8.111, 18.873], [0.258, 2.717, 20.652], [1.948, 9.302, 22.738], [9.151, 0.212, 18.979], [7.436, 9.4, 18.943], [5.519, 8.498, 18.987], [8.946, 9.302, 22.737], [3.655, 9.409, 19.238], [2.002, 6.795, 20.429], [3.698, 8.976, 24.551], [3.71, 7.955, 20.722], [1.851, 5.241, 19.098], [0.221, 0.203, 20.939], [1.944, 1.329, 22.537], [5.224, 0.125, 16.611], [0.04, 5.353, 20.815], [3.739, 5.448, 20.811], [5.447, 4.05, 22.737], [7.003, 0.0, 17.357], [8.948, 4.054, 22.74], [5.504, 6.968, 20.422], [4.839, 0.566, 18.669], [3.697, 1.283, 24.491], [0.196, 6.535, 24.501], [3.699, 10.415, 23.02], [7.1, 2.704, 20.753], [7.197, 6.534, 24.496], [1.948, 4.053, 22.735], [0.238, 7.922, 20.717], [7.107, 0.198, 20.619], [3.716, 0.234, 20.922], [5.36, 1.598, 20.316], [0.2, 3.724, 24.55], [7.336, 7.953, 20.589], [5.447, 7.829, 24.127], [0.196, 10.417, 23.021], [7.134, 4.169, 19.373], [7.196, 3.724, 24.552], [8.888, 3.07, 19.076], [0.196, 8.977, 24.55], [8.945, 1.33, 22.54], [1.959, 0.167, 19.038], [3.819, 4.33, 19.018], [5.482, 5.582, 18.921], [2.881, 6.926, 15.847], [8.88, 1.527, 20.435], [8.994, 6.866, 20.383], [8.946, 7.83, 24.128], [8.948, 6.581, 22.543], [3.698, 6.534, 24.499], [5.446, 2.578, 24.126], [5.445, 1.329, 22.54], [0.197, 1.284, 24.493], [1.968, 1.542, 20.421], [7.195, 8.975, 24.551], [2.906, 9.77, 14.703], [5.445, 6.577, 22.543], [10.413, 4.081, 17.313], [8.947, 2.578, 24.126], [1.946, 7.831, 24.131], [1.626, 1.706, 15.576], [7.226, 5.449, 20.904], [0.197, 5.169, 23.028], [5.448, 9.3, 22.735], [3.698, 5.167, 23.025], [7.198, 1.282, 24.497], [0.312, 9.426, 19.275], [7.198, 5.166, 23.025], [1.946, 6.581, 22.546], [1.947, 2.578, 24.123], [7.198, 10.416, 23.023], [3.697, 3.724, 24.551], [4.917, 2.938, 14.113], [9.373, 5.796, 13.889], [5.009, 3.135, 12.116], [0.173, 4.059, 19.289], [5.097, 0.418, 11.539], [1.583, 2.792, 18.477], [4.72, 1.798, 15.572], [10.235, 6.768, 16.559], [9.132, 5.408, 16.906], [2.176, 8.698, 15.978], [5.807, 9.274, 15.229], [5.511, 3.092, 18.8], [5.15, 4.848, 14.746], [3.433, 5.521, 14.656], [2.954, 3.776, 14.36], [1.587, 3.337, 16.458], [7.002, 7.096, 14.237], [3.161, 6.382, 13.018], [0.573, 9.478, 17.114], [3.606, 9.441, 17.14], [2.178, 0.816, 14.03], [9.156, 8.234, 18.742], [3.163, 4.267, 16.913], [3.588, 2.787, 20.373], [9.685, 8.479, 16.19], [8.794, 5.504, 18.766]]}, "structure_after_r2SCAN": {"cell_angstrom": [10.5, 10.5, 30.0], "elements": "Si O O O O Si Si O O O Si O Si O O Si Si O Si Si O O O O O O O Si O O Si O O O O O O O Si O Si Si O O Si O Si O O O O Si O O O O Si O O O Si O O Si O O Si O O Si Si Si O O O O Hf O O Hf Hf O O O O O Hf O O O O O Hf O O O Hf O O O O O O Hf O O Hf Hf Hf O O O O O Hf O O Hf Hf Hf O O Hf O O Hf O O O O Hf Hf O O Hf O Hf O Hf Hf O Hf Hf O Nb O O Nb O O O O Ga Nb O O O Nb O Nb O O O O Ga O O O Nb O", "tags": "11111010010010001101010101001101001111001001101010010010000111100101101111211121121112111212112221221111212212122111111222222121212211222212222211111111111111111111111111", "positions_angstrom": [[10.122, 4.463, 13.71], [7.174, 9.474, 12.137], [2.05, 8.477, 11.634], [8.379, 8.118, 10.372], [7.625, 4.946, 15.656], [1.683, 9.349, 6.171], [9.172, 6.837, 9.834], [3.358, 4.165, 8.767], [4.925, 0.256, 5.929], [8.368, 9.157, 14.752], [9.61, 0.079, 6.355], [5.833, 0.377, 8.395], [4.208, 1.75, 11.591], [0.012, 7.313, 9.047], [5.95, 8.423, 5.599], [5.747, 9.278, 8.665], [8.646, 2.042, 10.236], [3.515, 1.586, 13.104], [7.364, 8.308, 6.443], [7.617, 3.146, 12.897], [2.105, 6.207, 8.014], [0.607, 4.376, 12.449], [8.967, 1.576, 6.177], [0.568, 4.456, 15.02], [4.511, 8.769, 7.72], [5.615, 8.801, 10.14], [7.072, 8.589, 8.027], [4.584, 9.181, 6.126], [8.714, 0.432, 10.522], [0.391, 8.382, 14.834], [1.116, 0.447, 8.476], [6.643, 2.306, 13.901], [8.209, 4.13, 6.868], [3.106, 8.949, 5.448], [7.069, 4.681, 12.998], [7.486, 7.864, 16.588], [7.615, 2.603, 11.372], [1.218, 0.502, 12.433], [8.014, 2.541, 7.1], [8.266, 6.064, 8.768], [6.957, 8.384, 15.109], [0.682, 6.831, 7.643], [0.907, 7.991, 6.564], [10.029, 9.192, 11.884], [5.623, 9.38, 11.637], [1.533, 2.036, 8.461], [8.571, 9.469, 11.255], [8.243, 2.182, 8.671], [1.379, 4.841, 10.068], [2.145, 10.183, 7.483], [6.48, 2.259, 6.692], [1.01, 9.739, 11.48], [10.131, 0.107, 7.913], [10.202, 5.732, 6.987], [9.119, 3.176, 13.555], [7.892, 6.78, 6.274], [8.597, 5.654, 7.218], [3.987, 2.076, 7.501], [8.492, 9.428, 6.036], [9.542, 5.677, 10.905], [0.098, 4.436, 10.915], [3.411, 6.517, 10.396], [9.967, 3.002, 10.448], [5.31, 1.259, 7.133], [0.48, 10.253, 5.477], [3.468, 1.949, 10.177], [3.064, 2.584, 8.699], [1.171, 10.295, 9.954], [4.587, 8.298, 12.277], [2.675, 5.5, 9.334], [3.282, 7.437, 11.774], [7.621, 5.659, 14.178], [1.773, 8.073, 18.768], [0.056, 2.668, 20.525], [1.722, 9.248, 22.607], [8.93, 0.153, 18.851], [7.215, 9.342, 18.801], [5.297, 8.439, 18.869], [8.72, 9.248, 22.605], [3.439, 9.357, 19.12], [1.783, 6.756, 20.307], [3.472, 8.922, 24.419], [3.494, 7.898, 20.603], [1.606, 5.22, 18.969], [-0.005, 0.163, 20.81], [1.718, 1.276, 22.405], [4.992, 0.063, 16.49], [-0.195, 5.288, 20.691], [3.506, 5.394, 20.683], [5.221, 3.997, 22.605], [6.77, -0.041, 17.242], [8.722, 4.0, 22.609], [5.285, 6.912, 20.286], [4.622, 0.512, 18.549], [3.471, 1.229, 24.36], [-0.03, 6.482, 24.37], [3.473, 10.361, 22.889], [6.882, 2.65, 20.623], [6.972, 6.48, 24.365], [1.722, 4.0, 22.604], [0.006, 7.87, 20.599], [6.89, 0.139, 20.488], [3.499, 0.18, 20.799], [5.141, 1.546, 20.192], [-0.026, 3.67, 24.418], [7.132, 7.896, 20.438], [5.221, 7.776, 23.995], [-0.03, 10.363, 22.89], [6.919, 4.101, 19.249], [6.97, 3.67, 24.42], [8.684, 3.006, 18.965], [-0.03, 8.924, 24.418], [8.719, 1.276, 22.408], [1.744, 0.132, 18.919], [3.594, 4.268, 18.914], [5.255, 5.525, 18.801], [2.685, 6.907, 15.784], [8.659, 1.462, 20.305], [8.78, 6.808, 20.247], [8.72, 7.776, 23.996], [8.722, 6.528, 22.411], [3.473, 6.48, 24.367], [5.221, 2.525, 23.995], [5.219, 1.275, 22.409], [-0.029, 1.23, 24.362], [1.771, 1.497, 20.302], [6.969, 8.922, 24.42], [2.704, 9.763, 14.627], [5.219, 6.523, 22.412], [10.215, 3.959, 17.19], [8.721, 2.525, 23.994], [1.72, 7.777, 23.999], [1.435, 1.711, 15.473], [7.014, 5.394, 20.766], [-0.028, 5.115, 22.896], [5.222, 9.247, 22.603], [3.472, 5.114, 22.894], [6.972, 1.229, 24.366], [0.101, 9.384, 19.166], [6.972, 5.112, 22.893], [1.72, 6.528, 22.414], [1.721, 2.525, 23.991], [6.972, 10.363, 22.892], [3.471, 3.671, 24.419], [4.831, 2.932, 14.068], [9.221, 5.814, 13.807], [4.938, 3.113, 12.092], [-0.028, 4.003, 19.175], [5.075, 0.392, 11.54], [1.462, 2.796, 18.383], [4.574, 1.79, 15.519], [10.021, 6.705, 16.49], [8.958, 5.307, 16.789], [1.945, 8.666, 15.871], [5.615, 9.248, 15.096], [5.288, 3.039, 18.684], [5.012, 4.842, 14.7], [3.275, 5.469, 14.656], [2.82, 3.721, 14.302], [1.436, 3.333, 16.346], [6.838, 7.065, 14.141], [3.072, 6.37, 13.016], [0.379, 9.445, 17.024], [3.394, 9.38, 17.04], [2.057, 0.842, 13.952], [8.966, 8.181, 18.577], [2.998, 4.296, 16.803], [3.382, 2.737, 20.286], [9.454, 8.419, 16.177], [8.614, 5.427, 18.642]]}, "run_times": ["melt and quench of 2 cells with the learned potential PET-MAD, 64 runs (170 atoms): 2,083 to 6,668 s each on 4 vCPUs (AMD EPYC, Intel Xeon).", "r²SCAN relaxation, 128 runs (170 atoms): 102 to 1,479 s each on 16 vCPUs (AMD EPYC, Intel Xeon).", "HSE06 single point, 4 runs (170 atoms): 487 to 857 s each on 16 vCPUs (AMD EPYC, Intel Xeon)."]}